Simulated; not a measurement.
{"formula": "Pd2OCl2", "space_group": "I4_1/amd", "property": "relaxed structure and formation energy", "method": {"name": "r²SCAN", "program": "dft", "known_error": "On oxides and halides in our tests, it missed measured formation enthalpies by 0.07 eV per atom and volumes by 1% on average. Its competing phases and elements may have used any of our builds. Put on one zero, their energies agreed within 0.13 meV per atom in nine of ten, but about one magnetic run in fifty ended in another state."}, "notes": ["The hull is built from a list of measured and predicted phases of these elements, in the same method. Most of those were relaxed by a learned potential and then loosely by DFT, which in a few left the potential's cell as it was.", "In our tests the cohesive energies of 22 transition metals missed by 0.4 eV per atom on average, and a compound carries its elements' errors in proportion.", "The formation energy is relative to fcc Pd (ferromagnetic in r²SCAN, unlike the real metal; the moments lower that metal by about 10 meV per Pd atom), O₂ molecules and Cl₂ molecules.", "Our list of phases has no other structure of this formula, so none was compared."], "caution": "Some of these results are doubtful; see the notes after them.", "values": {"formation_energy_eV_per_atom": -0.61, "energy_above_hull_meV_per_atom": 26, "cohesive_energy_eV_per_atom": 3.34, "band_gap_eV": 1.04, "gap_is_direct": false, "least_direct_gap_eV": 1.23, "density_g_per_cm3": 4.97, "volume_Å3_per_atom": 20.03, "magnetic_order": "none", "dimensions_of_bonding": 3, "is_polar": false, "nearest_neighbours_Å": {"Pd–O": 2.01, "Pd–Cl": 2.34}, "neighbours": {"Pd": "2 O at 2.01 Å (180° apart) and 2 Cl at 2.34 Å [PdO₂Cl₂ square, angles 85 to 95°]", "O": "4 Pd at 2.01 Å", "Cl": "2 Pd at 2.34 Å (86° apart)"}, "shortest_distances_of_other_pairs_Å": {"Pd–Pd": 3.18}, "lowest_mixture_of_other_formulas": [{"formula": "PdCl2", "space_group": "R-3", "share_of_atoms": 0.6, "formation_energy_eV_per_atom": -0.67, "structure_is_from": "the Materials Project"}, {"formula": "PdO", "space_group": "P4_2/mmc", "share_of_atoms": 0.4, "formation_energy_eV_per_atom": -0.586, "structure_is_from": "the Materials Project"}], "energy_above_that_mixture_meV_per_atom": 26}, "structure": {"origin_choice": 2, "cell": {"a": 6.368, "c": 9.879}, "sites": [["Pd", "8c", 0, 0, 0], ["O", "4a", 0, 0.75, 0.125], ["Cl", "8e", 0, 0.25, 0.1735]], "relaxed_in": "r²SCAN", "before_relaxation": {"source": "a calculated one from the Materials Project", "space_group": "I4_1/amd", "origin_choice": 2, "cell": {"a": 6.479, "c": 10.048}, "sites": [["Pd", "8c", 0, 0, 0], ["O", "4a", 0, 0.75, 0.125], ["Cl", "8e", 0, 0.25, 0.1698]]}}, "notes_on_the_results": {"notes": ["A learned potential took the relaxation's first steps, and DFT finished it. Its relaxation looked for no distortion of lower symmetry, except any that an order of spins or orbitals brings. A separate calculation of its harmonic phonons, in the same method, gave an imaginary mode. That may mean that the crystal would distort at 0 K. These values are for the structure as given.", "Through its 2 O and 2 Cl, Pd shares edges with 2 Pd, and corners with 4 Pd (Pd–O–Pd 112°).", "The relaxed crystal is itself among the listed phases, one from the Materials Project, and the Materials Project or the COD lists a sample in its space group.", "No moments survive from a start with parallel spins.", "The band gap is indirect, from the zone-boundary point k = (0, 0, 1) to a point near k = (0.37, 0, 0). The least direct gap lies at a point near k = (0.35, 0, 0). Here k is in the reciprocal axes of the conventional cell.", "In our tests on compounds of Rh, Ir, Pd, Pt or Au with oxygen or a halogen, so narrow a gap in r²SCAN was typically 45 to 65% narrower than HSE06's, which may itself be too wide."]}, "run_times": {"relaxation_and_ground_state": ["r²SCAN single point, 2 runs (10 atoms): 9 s (200 k-points) and 11 s (75 k-points, spin-polarised) on 4 vCPUs (AMD EPYC).", "r²SCAN relaxation (10 atoms, 75 k-points, 5 steps): 8 s on 4 vCPUs (AMD EPYC).", "r²SCAN single point with band energies, 3 runs (10 atoms, 75 k-points): from 7 s (bands at 11 k-points) to 13 s (bands at 50 k-points) on 4 vCPUs (AMD EPYC), summing to 29 s.", "Together these used 3.8 vCPU-minutes."]}}